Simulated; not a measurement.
{"formula": "Na2TlLaCl6", "space_group": "R3", "property": "refractive index and optical absorption", "method": {"name": "r²SCAN+rVV10 by independent particles, moved to HSE06's gap, without excitons, local fields, phonons or spin–orbit coupling", "program": "dft", "known_error": "In our tests on 54 crystals with direct gaps over 1.2 eV, it missed the refractive index measured below the gap by 3% on average, while Abbe numbers were about a quarter too high, and absorption near the edge was often only half the measured."}, "notes": ["If p, d or f levels of Tl form a band edge, spin–orbit coupling mixes them, which can brighten a weak or forbidden transition, though not one that parity forbids. r²SCAN+rVV10 misplaces the f levels of La, so the transitions from or to them are unreliable.", "The onsets share the error of HSE06's gap. In our tests on ten halides of Tl or Pb, HSE06 without spin–orbit coupling missed the measured gap by 0.3 eV on average, either way.", "In our tests on five halides of Tl or Pb, HSE06's gap with the coupling was 0.4 to 1.0 eV narrower than the measured one.", "Coordinates of k are in the reciprocal axes of the conventional cell.", "The remaining notes are on the crystal's structure and ground state.", "Without spin–orbit coupling, the gap in r²SCAN+rVV10 of a halide of Tl or Pb is typically about 10% too narrow.", "With spin–orbit coupling a gap in r²SCAN+rVV10 is usually too narrow, so it needn't be nearer the real one than the gap without."], "caution": "Some of these results are doubtful; see the notes after them.", "structure": {"cell": {"a": 7.224, "c": 18.984}, "sites": [["Na", "3a", 0, 0, 0], ["Na", "3a", 0, 0, 0.488], ["Tl", "3a", 0, 0, 0.2116], ["La", "3a", 0, 0, 0.6897], ["Cl", "9b", 0.0124, 0.3559, 0.753], ["Cl", "9b", 0.0183, 0.5967, 0.2563]], "relaxed_in": "r²SCAN+rVV10", "starting_structure": "a calculated one from the Alexandria database"}, "values": {"refractive_index_at_long_wavelengths": 1.73, "electronic_permittivity": 2.98, "refractive_index_at_589_nm": 1.76, "refractive_index_at_589_nm_by_polarisation": {"across c": 1.76, "along c": 1.74}, "birefringence_at_long_wavelengths": 0.018, "birefringence_at_589_nm": 0.019, "abbe_number": 36, "onset_of_direct_absorption_at_1_per_μm_eV": 5.49, "onset_above_band_gap_eV": 0.03, "onset_of_direct_absorption_at_10_per_μm_eV": 6.14, "direct_absorption_at_589_nm_per_μm": 0, "efficiency_of_an_ideal_solar_cell_0.5_μm_thick_by_direct_absorption_percent": 0.0}, "ground_state": {"method": "r²SCAN+rVV10", "program": "dft", "energy_above_hull_meV_per_atom": 71, "magnetic_order": "none"}, "notes_on_the_results": {"notes": ["Every transition is moved up by 1.16 eV, which makes the least direct gap 5.45 eV, as in HSE06. That is also its band gap.", "The transition across r²SCAN+rVV10's least direct gap, at the zone-boundary point k = (0, 0, 1.5), is weak: its Kane energy 2|p|²/m is 0.11 eV, as a mean over polarisations (0.00 across c and 0.34 along c). That is summed over the 2 transitions within about 0.03 eV of the lowest. The first transition at that point whose mean Kane energy is 1 eV or more lies 0.93 eV higher.", "The polarisations' onsets lie close together: their spread, from where one reaches 1 per μm to where all do, is 0.06 eV.", "Up to 12 eV, the mean ε₂, smoothed by 0.1 eV, has 5 peaks, of which the lowest in energy and the most prominent are 0.39 at 5.7 eV, 2.3 at 6.4 eV, 5.3 at 7.6 eV and 3.9 at 9.6 eV.", "Spin–orbit coupling, which is left out, narrows the least direct gap by 0.29 eV, and may move the onsets by as much."]}, "run_times": {"this_property": ["HSE06 single point with band energies (10 atoms, 25 k-points, bands at 3 k-points): 34 s on 16 vCPUs (Intel Xeon).", "r²SCAN+rVV10 single point with independent-particle optics (10 atoms, 4×4×4 k-mesh, 105 bands, k·p interpolation between the k-points): 73 s on 4 vCPUs (Intel Xeon).", "r²SCAN+rVV10 single point with independent-particle optics (10 atoms, 4×4×4 k-mesh, 1 k-point for the optics, 38 empty bands): 68 s on 4 vCPUs (Intel Xeon).", "Together these used 18 vCPU-minutes."]}}